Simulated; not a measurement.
{"formula": "La5NiPb3", "space_group": "P6_3/mcm", "property": "surface energy and work function", "of": {"face": "(0 0 0 1)", "termination": "half a plane of La2Ni, with La3Pb3 at 1.81 Å beneath it as cut"}, "method": {"name": "r²SCAN on a slab", "program": "dft"}, "notes": ["The cut leaves half of one plane on each side, and a face that ends in a whole plane can have very different values.", "The cut breaks 15.0 La–Pb (3.45 to 3.96 Å), 10.0 La–La (3.63 to 4.17 Å) and 3.8 La–Ni (2.91 Å) bonds per nm², for the two new faces together.", "The slab is bare and stoichiometric. A learned potential (PET-OMat) chose its cut and starting positions, from which r²SCAN relaxed it.", "The values leave out spin–orbit coupling."], "caution": "Some of these results are doubtful; see the notes after them.", "structure": {"cell": {"a": 9.609, "c": 7.253}, "sites": [["La", "4d", "1/3", "2/3", 0], ["La", "6g", 0.2369, 0, 0.25], ["Ni", "2b", 0, 0, 0], ["Pb", "6g", 0.5981, 0, 0.25]], "relaxed_in": "r²SCAN", "starting_structure": "a calculated one from the Materials Project", "slab": {"atoms": 72, "thickness_A": 14.5, "surface_cell": {"a": 9.61, "b": 16.64, "gamma": 90.0}}}, "values": {"surface_energy_J_per_m2": null, "work_function_eV": null}, "ground_state": {"method": "r²SCAN", "program": "dft", "energy_above_hull_meV_per_atom": 42, "magnetic_order": "ferromagnetic", "kind_of_order_is_decided_in_this_method": false}, "notes_on_the_results": {"notes": ["More than 3.5 Å below the face, neighbouring atoms move 0.5 Å against each other as the slab relaxes, so it may no longer be a piece of this crystal. So its figures are unreliable, and none is given as a value.", "The remaining notes are on the crystal's structure and ground state.", "The magnetic order is undecided, since the lowest states are too close to rank with confidence. DFT often gives a metal weak moments that the real one lacks, so this one's may not be real."], "on_the_method": {"known_error": "None applies, since it gives no value."}}, "run_times": {"this_property": ["The learned potential PET-OMat, first guess at the structure, which DFT may not use (18 atoms): 9 s on 4 vCPUs (Intel Xeon).", "The learned potential PET-OMat, screening and relaxations of candidate slabs, 3 runs (at most 96 atoms): from 1.9 min (1 face) to 7.0 min (12 faces) on 16 vCPUs (AMD EPYC), summing to 11 min.", "r²SCAN relaxation in a fixed cell, 4 runs (spin-polarised, cell with vacuum): from 1.8 min (36 atoms, 20 k-points, 6 steps) to 13 min (72 atoms, 9 k-points, 11 steps) on 16 vCPUs, summing to 22 min.", "r²SCAN relaxation in a fixed cell (72 atoms, 12 k-points, spin-polarised, cell with vacuum, 11 steps): 10 min on 32 vCPUs (AMD EPYC).", "r²SCAN single point, 9 runs (spin-polarised): from 1.8 min (18 atoms, 324 k-points) to 19 min (72 atoms, 24 k-points, cell with vacuum) on 16 vCPUs, summing to 58 min.", "Together these used 30 vCPU-hours.", "These runs were for 5 cuts of its faces together."]}}